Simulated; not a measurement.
{"formula": "K3Ce(PO4)2", "space_group": "P2_1/m", "property": "orbital make-up of the electronic states", "method": {"name": "r²SCAN+U (U = 1 eV on Ce), with Löwdin's projections of the states", "program": "dft", "known_error": "We haven't tested it with a U on an f shell, and without a U another choice of orbitals often changes a share by 10 to 60% of itself, and typically moves a centre by 0.1 eV, or by 0.3 for an early metal's d and 0.7 for a metal's p."}, "notes": ["The DFT code projects the states on free atoms' orbitals, made orthogonal by Löwdin's method, and our own script averages over energy, so counts and shares are approximate.", "A shell's centre is the mean energy of the middle 80% of its filled states, over all its element's atoms, and its marks are the means around their 10% and 90% points. Its count includes its share of the bonds, so a formally empty shell has one too.", "What a shell has below the lowest energy that is counted, as in the 2s bands of N, O and F, is left out, so its count can be short.", "Energies are from the valence-band top, and states are counted down to −12 eV, or −17 for K 3p. A shell may have gaps between its marks, so its centre is a mean and needn't be a level. Weight in a distant band can pull a mark far out, and the centre too.", "The U lowers the filled states of the shell that it acts on and raises the empty ones, so these figures depend on its size.", "The shares of the highest filled and the lowest empty state are means over any states that are degenerate with them. Those within 0.3 eV can differ, since a flatter band nearby can outweigh that state.", "The rest of the states lies in shells that aren't named, such as most elements' outer s, or in no orbital, as between the atoms. Most metals' empty p shells aren't projected on, so their neighbours' counts and shares take in part of that weight.", "The d shell of Ce is wide enough to take in part of the neighbours' states, so its weight in the filled states can be too high.", "These states are calculated without spin–orbit coupling, which would split Ce 4f.", "The remaining notes are on the crystal's structure and ground state.", "In our tests on UO₂, CeO₂ and CeF₃, the gap in r²SCAN+U was about 1 to 3 eV too narrow (against the measured gaps in Chen and Kaltsoyannis, J. Phys. Chem. C 126, 11426, 2022; Lukens et al., Chemical Science, 2023; and Itoh et al., Journal of Luminescence, 2009).", "r²SCAN+U can choose the wrong magnetic order, or give one to a crystal that really has none."], "caution": "The crystal's structure or ground state is in some doubt; see the notes after the results.", "values": {"filled_shells": {"K 3p": {"electrons_per_atom": 6.0, "centre_eV": -13.72, "lower_mark_eV": -14.0, "upper_mark_eV": -13.5}, "Ce 5d": {"electrons_per_atom": 1.1, "centre_eV": -5.49, "lower_mark_eV": -8.2, "upper_mark_eV": -3.1}, "Ce 4f": {"electrons_per_atom": 1.2, "centre_eV": -0.26, "lower_mark_eV": -3.7, "upper_mark_eV": 0.0}, "P 3p": {"electrons_per_atom": 1.0, "centre_eV": -6.93, "lower_mark_eV": -7.3, "upper_mark_eV": -5.4}, "O 2p": {"electrons_per_atom": 5.0, "centre_eV": -4.59, "lower_mark_eV": -7.5, "upper_mark_eV": -2.7}}, "shares_within_0.3_eV_of_the_valence_band_top_percent": {"Ce 4f": 99, "O 2p": 1}, "shares_within_0.3_eV_of_the_conduction_band_bottom_percent": {"Ce 4f": 97, "O 2p": 2, "Ce 5d": 1, "the rest": 1}, "shares_of_the_highest_filled_state_percent": {"Ce 4f": 98, "O 2p": 1}, "shares_of_the_lowest_empty_state_percent": {"Ce 4f": 97, "O 2p": 1, "Ce 5d": 1, "the rest": 1}, "other_spins_edge_below_the_valence_band_top_eV": 2.27, "other_spins_edge_above_the_conduction_band_bottom_eV": 0.83, "top_and_bottom_have_opposite_spins": false}, "structure": {"cell": {"a": 7.457, "b": 5.662, "c": 9.615, "beta": 90.85}, "sites": [["K", "2e", 0.0089, 0.25, 0.1907], ["K", "2e", 0.3, 0.25, 0.9165], ["K", "2e", 0.8615, 0.25, 0.5939], ["Ce", "2e", 0.5086, 0.25, 0.2912], ["P", "2e", 0.3006, 0.25, 0.5743], ["P", "2e", 0.7382, 0.25, 0.9145], ["O", "2e", 0.2148, 0.25, 0.4268], ["O", "2e", 0.5059, 0.25, 0.5572], ["O", "2e", 0.6809, 0.25, 0.0687], ["O", "2e", 0.9415, 0.25, 0.901], ["O", "4f", 0.2423, 0.0271, 0.6546], ["O", "4f", 0.3414, 0.5275, 0.1578]], "relaxed_in": "r²SCAN+U (U = 1 eV on Ce)", "starting_structure": "a measured one from the Crystallography Open Database"}, "ground_state": {"method": "r²SCAN+U", "program": "dft", "energy_above_hull_meV_per_atom": 0, "magnetic_order": "ferromagnetic", "kind_of_order_is_decided_in_this_method": false}, "notes_on_the_results": {"notes": ["The highest energy at which K 3p holds most of the states is −13.47 eV, and the next band begins 3.85 eV above that.", "The remaining notes are on the crystal's structure and ground state.", "The magnetic order is undecided, since the lowest states are too close to rank with confidence.", "The electrons with a U may settle in several states, and this is the lowest that a search found in this cell."]}, "run_times": {"this_property": ["r²SCAN+U single point with density of states (28 atoms, 60 k-points, 480-point k-mesh for the density of states, spin-polarised): 2.4 min on 16 vCPUs (AMD EPYC)."]}}